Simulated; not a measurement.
{"formula": "GaAsO4", "space_group": "Cmcm", "property": "refractive index and optical absorption", "method": {"name": "r²SCAN by independent particles, moved to HSE06's gap, without excitons, local fields, phonons or spin–orbit coupling", "program": "dft", "known_error": "In our tests on 54 crystals with direct gaps over 1.2 eV, it missed the refractive index measured below the gap by 3% on average, while Abbe numbers were about a quarter too high, and absorption near the edge was often only half the measured."}, "notes": ["The remaining notes are on the crystal's structure and ground state.", "The gap in r²SCAN is typically 20 to 30% too narrow, by our tests."], "caution": "The crystal's structure or ground state is in some doubt; see the notes after the results.", "structure": {"cell": {"a": 5.404, "b": 7.933, "c": 6.24}, "sites": [["Ga", "4a", 0, 0, 0], ["As", "4c", 0, 0.3479, 0.25], ["O", "8f", 0, 0.2368, 0.0241], ["O", "8g", 0.2447, 0.9781, 0.25]], "relaxed_in": "r²SCAN", "starting_structure": "a calculated one from the Alexandria database"}, "values": {"refractive_index_at_long_wavelengths": 1.83, "electronic_permittivity": 3.35, "refractive_index_at_589_nm": 1.85, "refractive_index_at_589_nm_by_polarisation": {"along a": 1.84, "along b": 1.85, "along c": 1.87}, "birefringence_at_long_wavelengths": 0.04, "birefringence_at_589_nm": 0.037, "abbe_number": 46, "onset_of_direct_absorption_at_1_per_μm_eV": 4.3, "onset_above_band_gap_eV": 0.29, "onset_of_direct_absorption_at_10_per_μm_eV": 5.72, "direct_absorption_at_589_nm_per_μm": 0, "efficiency_of_an_ideal_solar_cell_0.5_μm_thick_by_direct_absorption_percent": 0.0}, "ground_state": {"method": "r²SCAN", "program": "dft", "energy_above_hull_meV_per_atom": 19, "magnetic_order": "none"}, "notes_on_the_results": {"notes": ["Every transition is moved up by 1.22 eV, which makes the least direct gap 4.13 eV, as in HSE06. The band gap in HSE06 is 4.01 eV, and without phonons nothing is absorbed between the two.", "The transition across r²SCAN's least direct gap, at Γ, is allowed: its Kane energy 2|p|²/m is 1.15 eV, as a mean over polarisations (3.4 along a, 0.00 along b and 0.00 along c). That is summed over the 2 transitions within about 0.03 eV of the lowest.", "Some polarisation reaches 1 per μm at 4.18 eV, and at 5.21 eV all of them do, a spread of 1.03 eV. By axis, it is first reached at 4.18 eV along a, 5.21 eV along b and 5.18 eV along c.", "Up to 11 eV, the mean ε₂, smoothed by 0.1 eV, has peaks of 2.7 at 8.9 eV and 2.4 at 9.6 eV.", "The onsets share the error of HSE06's gap. In our tests on crystals other than halides to which it gave 4 to 6 eV, HSE06 missed 14 measured band gaps by 0.4 eV on average, nearly always too narrow, and 28 edges of absorption by as much, either way.", "The remaining notes are on the crystal's structure and ground state.", "The crystal lies 19 meV per atom above another structure of this formula, a measured one (COD 1518033) in space group P3_121."]}, "run_times": {"this_property": ["HSE06 single point with band energies (12 atoms, 84 k-points, bands at 2 k-points): 27 s on 16 vCPUs (Intel Xeon).", "r²SCAN single point with independent-particle optics (12 atoms, 144 k-points, 72-point k-mesh for the optics, 84 bands, k·p interpolation between the k-points): 62 s on 4 vCPUs (Intel Xeon).", "r²SCAN single point with independent-particle optics (12 atoms, 144 k-points, 1 k-point for the optics, 19 empty bands): 24 s on 4 vCPUs (Intel Xeon).", "Together these used 13 vCPU-minutes."]}}